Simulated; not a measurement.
{"formula": "Sc6WO12", "space_group": "R-3", "property": "dielectric response", "method": {"name": "r²SCAN perturbation theory, at 0 K", "program": "dft", "known_error": "In our tests against measurements, in r²SCAN, electronic permittivities under 5, in transition metals' compounds, were typically 10% off (4 crystals), and static ones from 20 to 40 were 16% off (20, mostly measured at room temperature)."}, "notes": ["The indices and the reflectance, at normal incidence, hold well below the gap and above the vibrations, and the polarisability is by Clausius and Mossotti's relation. A single permittivity is a mean over directions, and the single index and the reflectance follow from the mean electronic permittivity. The principal indices are listed lowest first, and the birefringence is their spread.", "Tensors have x along a and y in the plane of a and b, and a Born tensor is that of the atom at its site's listed position, with a row for each direction of the field. An element's sites are numbered in the structure's order.", "The listed frequencies are harmonic, at Γ and transverse, with each degenerate set given once. Stability away from Γ wasn't calculated.", "The values leave out spin–orbit coupling.", "The remaining notes are on the crystal's structure and ground state.", "In a wide-gap oxide of Ti, V, Nb, Ta, Mo or W, the gap in r²SCAN is typically 0 to 15% below the measured edge of absorption, by our tests."], "structure": {"cell": {"a": 9.242, "c": 8.728}, "sites": [["Sc", "18f", 0.0331, 0.2498, 0.639], ["W", "3a", 0, 0, 0], ["O", "18f", 0.0243, 0.1847, 0.8796], ["O", "18f", 0.0242, 0.2169, 0.3945]], "relaxed_in": "r²SCAN", "starting_structure": "a calculated one from the Materials Cloud three-dimensional crystals database, as copied in the data set Massive Atomic Diversity"}, "values": {"static_permittivity": 30.1, "electronic_permittivity": 4.82, "ionic_permittivity": 25.3, "refractive_index": 2.19, "principal_refractive_indices": [2.161, 2.211, 2.211], "birefringence": 0.051, "reflectance_below_the_gap": 0.14, "electronic_polarisability_Å3_per_formula_unit": 28.8, "static_permittivity_tensor": [[33.9, 0, 0], [0, 33.9, 0], [0, 0, 22.6]], "electronic_permittivity_tensor": [[4.89, 0, 0], [0, 4.89, 0], [0, 0, 4.67]], "born_charges_e": [{"site": "Sc", "mean": 3.99, "tensor": [[4.15, 0.29, -0.37], [0.17, 3.88, -0.39], [-0.46, 0.15, 3.93]]}, {"site": "W", "mean": 8.0, "tensor": [[8.48, -0.38, 0], [0.38, 8.48, 0], [0, 0, 7.05]]}, {"site": "O1", "mean": -2.7, "tensor": [[-2.13, 0.95, -0.36], [0.85, -3.19, 1.02], [-0.47, 1.22, -2.77]]}, {"site": "O2", "mean": -2.62, "tensor": [[-2.84, -0.36, -0.14], [-0.27, -2.69, 0.17], [-0.04, -0.05, -2.33]]}], "infrared_active_frequencies_cm-1": [135, 163, 183, 188, 256, 264, 298, 322, 347, 370, 395, 413, 434, 464, 530, 581, 628, 630], "permittivity_that_each_adds": [5.85, 0.57, 6.61, 0.12, 0.86, 1.7, 1.16, 3.28, 0.85, 1.3, 0.39, 0.03, 0.1, 2.0, 0.06, 0.04, 0.27, 0.11], "other_optical_frequencies_cm-1": [154, 181, 222, 226, 264, 266, 349, 357, 376, 384, 429, 455, 475, 495, 566, 611, 707, 840], "highest_polar_longitudinal_frequency_cm-1": 771}, "ground_state": {"method": "r²SCAN", "program": "dft", "energy_above_hull_meV_per_atom": 0, "magnetic_order": "none"}, "notes_on_the_results": {"notes": ["Of the 25.3 that the ions add to the mean permittivity, 6.61 comes from the vibration at 183 cm⁻¹ (kinetic energy 45% O, 34% Sc and 21% W), 5.85 from that at 135 cm⁻¹ (42% Sc, 35% O and 23% W) and 3.28 from that at 322 cm⁻¹ (57% O and 40% Sc). The polar vibrations' mean frequency, weighted by what each adds and taken over inverse squares, is 196 cm⁻¹.", "The lowest optical vibration's kinetic energy is 42% Sc, 35% O and 23% W, and the highest one's 99% O.", "The structure's symmetry forbids piezoelectricity."]}, "run_times": {"this_property": ["r²SCAN DFPT Γ-point phonons, permittivity and Born charges with their ground state (19 atoms, 54 k-points, 96-point k-mesh for the field's response in a reduced basis): 4.8 min on 16 vCPUs (AMD EPYC)."]}}